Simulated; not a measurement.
{"formula": "BaCl2", "space_group": "Fm-3m", "property": "effective masses", "method": {"name": "r²SCAN+rVV10 without spin–orbit coupling or phonons, as the bare bands' conductivity masses, averaged over each edge's carriers at 300 K", "program": "The DFT code and BoltzTraP2 26.3.1", "known_error": "In our tests against HSE06 with spin–orbit coupling, r²SCAN's mean masses were 8% off for the electrons of 12 semiconductors and 13% off for the holes of nine, which were mostly too light."}, "notes": ["The distance to the next band is the least at one k-point, among the states within 0.1 eV of the edge.", "The remaining notes are on the crystal's structure and ground state.", "A real form can lie above another if it is made at high pressure or temperature. DFT can also misrank two forms, as r²SCAN puts rutile above anatase, and hcp Co above bcc.", "The gap of a halide in r²SCAN+rVV10 is typically 25 to 35% too narrow, by our tests."], "caution": "Some of these results are doubtful; see the notes after them.", "values": {"electron_mass_mₑ": 1.0, "electron_density_of_states_mass_mₑ": 2.0, "effective_density_of_conduction_states_at_300_K_per_cm3": 7.3e+19, "conduction_bottom_at": "X", "distance_to_the_next_conduction_band_eV": 0.43, "hole_mass_mₑ": 1.4, "hole_density_of_states_mass_mₑ": 5.0, "effective_density_of_valence_states_at_300_K_per_cm3": 2.8e+20, "valence_top_at": "X", "distance_to_the_next_valence_band_eV": 0.14}, "structure": {"cell": {"a": 7.291}, "sites": [["Ba", "4a", 0, 0, 0], ["Cl", "8c", 0.25, 0.25, 0.25]], "relaxed_in": "r²SCAN+rVV10", "starting_structure": "a measured one from the Crystallography Open Database"}, "ground_state": {"method": "r²SCAN+rVV10", "program": "dft", "energy_above_hull_meV_per_atom": 15, "magnetic_order": "none"}, "notes_on_the_results": {"notes": ["HSE06 puts the conduction bottom at Γ, so the electrons' masses may differ from these.", "The remaining notes are on the crystal's structure and ground state.", "The crystal lies 15 meV per atom above another structure of this formula, a measured one (COD 1528836) in space group Pnma."]}, "run_times": {"this_property": ["r²SCAN+rVV10 single point with band energies, 6 runs (3 atoms, 5×5×5 k-mesh): from 4 s (bands at 13 k-points) to 11 s (bands at 320 k-points) on 4 vCPUs (AMD EPYC), summing to 47 s.", "BoltzTraP2, band interpolation and Boltzmann transport (3 atoms, 4 bands, 408 irreducible k-points): 26 s on 4 vCPUs (Intel Xeon).", "Together these used 4.9 vCPU-minutes."]}}